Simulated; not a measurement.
{"formula": "V4O7F5", "space_group": "P1", "property": "refractive index and optical absorption", "method": {"name": "r²SCAN+U by independent particles, moved to HSE06's gap, without excitons, local fields, phonons or spin–orbit coupling", "program": "dft", "known_error": "We have no test on magnets, and in our tests on 54 other crystals with direct gaps over 1.2 eV, it missed the refractive index measured below the gap by 3% on average."}, "notes": ["In a magnet one shift for all transitions is crude, and those within an ion's own shell, which colour many such crystals, are missing.", "The onsets share the error of HSE06's gap. In our tests on seven magnetic oxides of Ti or V, HSE06's gap was 0.9 to 2.2 eV wider than the measured one.", "The remaining notes are on the crystal's structure and ground state.", "r²SCAN+U can choose the wrong magnetic order, or give one to a crystal that really has none.", "A U can give moments to a compound with one d electron that really has none, as it does the metal SrVO₃, and VO₂, whose ions really pair."], "caution": "The crystal's structure or ground state is in some doubt; see the notes after the results.", "structure": {"cell": {"a": 5.102, "b": 5.255, "c": 7.308, "alpha": 88.13, "beta": 89.84, "gamma": 89.44}, "sites": [["V", "1a", 0, 0, 0], ["V", "1a", 0.0431, 0.0632, 0.4907], ["V", "1a", 0.4906, 0.5094, 0.0579], ["V", "1a", 0.5643, 0.5344, 0.5609], ["O", "1a", 0.1273, 0.0307, 0.2793], ["O", "1a", 0.2579, 0.3226, 0.994], ["O", "1a", 0.4509, 0.5288, 0.278], ["O", "1a", 0.6231, 0.5319, 0.7777], ["O", "1a", 0.8256, 0.7551, 0.0652], ["O", "1a", 0.8435, 0.318, 0.4827], ["O", "1a", 0.9547, 0.0282, 0.781], ["F", "1a", 0.2466, 0.7461, 0.5709], ["F", "1a", 0.3318, 0.8268, 0.983], ["F", "1a", 0.342, 0.229, 0.576], ["F", "1a", 0.7543, 0.8327, 0.48], ["F", "1a", 0.7565, 0.2516, 0.0781]], "relaxed_in": "r²SCAN+U (U = 1 eV on V)", "starting_structure": "a calculated one from the Materials Project"}, "values": {"refractive_index_at_long_wavelengths": 2.07, "electronic_permittivity": 4.3, "refractive_index_at_589_nm": 2.17, "refractive_index_at_589_nm_by_polarisation": {"at 24° from a": 2.03, "at 28° from b": 2.11, "at 13° from c": 2.37}, "birefringence_at_long_wavelengths": 0.316, "birefringence_at_589_nm": 0.337, "abbe_number": 12, "onset_of_direct_absorption_at_1_per_μm_eV": 3.0, "onset_above_band_gap_eV": 0.18, "onset_of_direct_absorption_at_10_per_μm_eV": 3.12, "direct_absorption_at_589_nm_per_μm": 0, "efficiency_of_an_ideal_solar_cell_0.5_μm_thick_by_direct_absorption_percent": 4.6}, "ground_state": {"method": "r²SCAN+U", "program": "dft", "energy_above_hull_meV_per_atom": 40, "magnetic_order": "antiferromagnetic"}, "notes_on_the_results": {"notes": ["Every transition is moved up by 1.44 eV, which makes the least direct gap 2.90 eV, as in HSE06. The band gap in HSE06 is 2.82 eV, and without phonons nothing is absorbed between the two.", "The transition across r²SCAN+U's least direct gap is weak: its Kane energy 2|p|²/m is 0.02 eV, as a mean over polarisations. That is summed over the 2 transitions within about 0.03 eV of the lowest. The first transition at that point whose mean Kane energy is 1 eV or more lies 2.44 eV higher.", "Some polarisation reaches 1 per μm at 2.94 eV, and at 4.21 eV all of them do, a spread of 1.27 eV. The first polarisation lies at 39° from b and the last at 40° from c, 61° apart.", "Up to 10 eV, the mean ε₂, smoothed by 0.1 eV, has peaks of 1.8 at 3.2 eV and 6.8 at 5.7 eV.", "Sunlight (AM1.5G) offers 3.0 mA/cm² above the band gap of 2.82 eV, of which a film 500 nm thick on a mirror, with no reflection at its front, absorbs 2.0 by direct transitions. With only the radiative loss of a perfect absorber with that gap, a film's efficiency would be 4.6%.", "The remaining notes are on the crystal's structure and ground state.", "Another structure of this formula, one from the Materials Project in space group P1 too but with its atoms arranged differently, lies 29 meV per atom below the crystal."]}, "run_times": {"this_property": ["HSE06 single point (32 atoms, 16 k-points, spin-polarised): 2.0 min on 16 vCPUs (Intel Xeon).", "r²SCAN+U single point with independent-particle optics (32 atoms, 96 k-points, 48-point k-mesh for the optics, 257 bands, k·p interpolation between the k-points, spin-polarised): 5.8 min on 16 vCPUs (Intel Xeon).", "r²SCAN+U single point with independent-particle optics (32 atoms, 96 k-points, 1 k-point for the optics, 80 empty bands, spin-polarised): 5.9 min on 16 vCPUs (Intel Xeon).", "Together these used 3.7 vCPU-hours."]}}